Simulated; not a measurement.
{"formula": "Ca5SnTe6", "space_group": "C2/m", "property": "Bader charges", "method": {"name": "r²SCAN+rVV10, with Bader's analysis of the density", "program": "our DFT code", "known_error": "In our tests on over 100 crystals, our DFT code's and VASP's mean charges of an element differed by 0.01 e in the median, and by about 0.3 e at most, in perchlorates, where our DFT code's match a calculation with all the electrons."}, "notes": ["A Bader charge is not an oxidation state: in a salt it's usually smaller, and in an alloy it also counts how the atoms share the space.", "Our own script averages the atoms' charges, and gives any maximum of the density on a bond between two like atoms of a non-metal or metalloid to those atoms.", "The values leave out spin–orbit coupling.", "The remaining notes are on the crystal's structure and ground state.", "The gap in r²SCAN+rVV10 is typically 20 to 30% too narrow, by our tests."], "structure": {"cell": {"a": 7.788, "b": 13.488, "c": 7.787, "beta": 109.47}, "sites": [["Ca", "2a", 0, 0, 0], ["Ca", "4g", 0, 0.3348, 0], ["Ca", "4h", 0, 0.1671, 0.5], ["Sn", "2d", 0, 0.5, 0.5], ["Te", "4i", 0.2492, 0, 0.7496], ["Te", "8j", 0.2495, 0.1669, 0.2494]], "relaxed_in": "r²SCAN+rVV10", "starting_structure": "a calculated one from the Alexandria database"}, "values": {"mean_charges_e": {"Ca": 1.47, "Sn": 0.8, "Te": -1.36}, "mean_basin_volumes_Å3": {"Ca": 14.8, "Sn": 25.2, "Te": 47.7}}, "ground_state": {"method": "r²SCAN+rVV10", "program": "our DFT code", "energy_above_hull_meV_per_atom": 19, "magnetic_order": "none"}, "run_times": {"this_property": ["Our DFT code, r²SCAN+rVV10 single point with Bader charges (12 atoms, 5×5×5 k-mesh): 13 s on 16 vCPUs (AMD EPYC)."]}}